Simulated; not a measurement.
{"formula": "BaCO3", "space_group": "Pnma", "property": "relaxed structure and ground state", "method": {"name": "PBE", "program": "VASP 6.6.1", "in_general": "The crystal is relaxed with density functional theory in VASP, a plane-wave PAW code, using PBE, a GGA functional, with spin. DFT starts from a learned potential's guess (PET-MAD or PET-OMat) where that lies near the starting structure, and from the starting structure too where the guess goes far. A few collinear magnetic orders are tried wherever a moment survives, and the relaxation keeps the starting symmetry unless such an order lowers it. All this is at 0 K, for perfectly ordered crystals, without zero-point energy, spin–orbit coupling, a Hubbard U or long-range dispersion forces. VASP gives the energies, forces and stresses, and our own optimiser moves the atoms and the cell, with the stress corrected for the finite cutoff."}, "values": {"volume_Å3_per_atom": 15.74, "density_g_per_cm3": 4.16, "formation_energy_eV_per_atom": -2.287, "band_gap_eV": 4.46, "least_direct_gap_eV": 4.46, "magnetic_order": "none"}, "structure": {"cell": {"a": 6.577, "b": 5.349, "c": 8.949}, "sites": [["Ba", "4c", 0.2458, 0.25, 0.0836], ["C", "4c", 0.0778, 0.25, 0.7435], ["O", "4c", 0.085, 0.25, 0.5984], ["O", "8d", 0.0783, 0.0396, 0.8162]], "relaxed_in": "PBE", "starting_structure": "a measured one from the Crystallography Open Database", "before_relaxation": {"space_group": "Pnma", "cell": {"a": 6.434, "b": 5.315, "c": 8.904}, "sites": [["Ba", "4c", 0.2456, 0.25, 0.0836], ["C", "4c", 0.0783, 0.25, 0.7444], ["O", "4c", 0.0894, 0.25, 0.5989], ["O", "8d", 0.082, 0.0399, 0.8168]]}}, "measured": ["Measured at an unlisted temperature: a = 6.434 Å, b = 5.315 Å and c = 8.904 Å (Antao and Hassan, The Canadian Mineralogist, 2009; COD 9013804). The relaxed volume is 3.4% larger. In the measured cell, the relaxed fractional coordinates put every atom within 0.03 Å of its measured place."], "notes_on_the_results": {"notes": ["Relaxed BaCO₃: space group Pnma, 20 atoms in the primitive cell, 15.74 Å³ per atom, 4.16 g/cm³", "Neighbours: Ba has 9 O at 2.76 to 2.90 Å. C has 3 O at 1.30 Å. O1 has 1 C at 1.30 Å and 3 Ba (1 at 2.76 and 2 at 2.90 Å). O2 has 1 C at 1.30 Å and 3 Ba (1 at 2.78, 1 at 2.84 and 1 at 2.87 Å). The shortest Ba–C distance is 3.24 Å.", "Formation energy: −2.287 eV per atom, from bcc Ba (space group Im-3m), graphite (space group P6_3/mmc) and O₂ molecules.", "Magnetism: no moments survive from a start with parallel spins.", "Band gap (PBE): 4.46 eV, direct, at Γ."]}, "run_times": {"this_calculation": ["VASP, PBE single point, 2 runs (20 atoms): 52 s (18 k-points, spin-polarised, light settings) and 57 s (72 k-points) on 32 vCPUs (AMD EPYC).", "The learned potential PET-OMat, finite-difference Hessian to precondition DFT's relaxation (20 atoms): 12 s on 4 vCPUs (AMD EPYC).", "VASP, PBE relaxation (20 atoms, 18 k-points, 3 steps): 87 s on 32 vCPUs (AMD EPYC).", "VASP, PBE single point with band energies (20 atoms, 36 k-points, bands at 76 k-points): 2.1 min on 32 vCPUs (AMD EPYC).", "Together these used 2.9 vCPU-hours."]}}